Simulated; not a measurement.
{"material": "amorphous As₄₅S₅₅", "family": "infrared chalcogenide glasses", "design": {"base": "S", "second": "As", "second_percent": 45, "third": null, "third_percent": 0, "fourth": null, "fourth_percent": 0}, "nominal_atomic_percent": {"As": 45.0, "S": 55.0}, "method": "One cell of this glass, which learned potentials quenched from the melt and DFT then relaxed. One cell's values scatter about the glass's. The melts were cooled under a load, which was chosen to bring six trial glasses near their measured densities. So fast a quench leaves more disorder than a real glass has, and the composition may really crystallise or unmix. VASP then calculated the cells in r²SCAN+rVV10 at one k-point, without spin. A cell counts as relaxed if no force is over 0.15 eV/Å. A learned potential proposes how the ions follow a strain or a field, and directions in which it slides are pinned. That can leave one cell's modulus a fifth too high. The moduli are Voigt's averages, an upper bound. Neighbours are counted within 0.4 Å of the sum of their covalent radii but not across four-membered rings, and their means are over the atoms. The mean bond length averages each kind of bond's median. The formation energy is from the elements' crystals and molecules, whose runs had their own cutoff and k-meshes, with no correction. The electrons' responses are plain r²SCAN's. The spectrum is of independent electrons on a finer mesh, with the empty bands raised by HSE06's shift. Tauc's line is fitted where α is 100,000 to 400,000 per cm. The index is at 1550 nm, from that spectrum alone. The index leaves out the defects' absorption, below the Tauc gap or under 0.25 eV in r²SCAN. A nearly gapless cell's index can be a fifth from the others'.", "check_against_measurements": {"summary": "Against measurements on chalcogenide films and glasses, this method's mean error, and its root-mean-square error in a change, were: density 3% low and 4% (32 cases, and 1 with no value); Young's modulus 14% low and 20% (32 cases); index 7% high and 11% (18 cases); dielectric constant κ 4% high and 24% (8 cases, and 2 with no value); Tauc gap 22% low and 29% (27 cases). Over amorphous materials of all sorts, they were 1% high and 2% for 50 bond lengths, and 1% high and 13% for 53 coordination numbers. Between like materials the Tauc gap did no better than predicting no change. There were too few cases to judge dielectric constant κ. No formation energy or thermal conductivity was compared.", "properties": {"density": {"bar": "met", "least_change_taken_as_resolved": "10%"}, "Young's modulus": {"bar": "missed, with an error in a change of 20%, against a bar of 13% and 44% for predicting no change", "least_change_taken_as_resolved": "22%"}, "refractive index": {"bar": "missed, with an error in a change of 11%, against a bar of 3.5% and 22% for predicting no change", "least_change_taken_as_resolved": "13%"}, "mean bond length": {"bar": "missed, with an error in a change of 2.7% among films, against a bar of 2% and 22% for predicting no change", "least_change_taken_as_resolved": "4%"}, "mean coordination number": {"bar": "missed, with an error in a change of 13% (15% among films), against a bar of 10% and 69% for predicting no change", "least_change_taken_as_resolved": "17%"}}, "failed": {"Tauc gap, between like materials": "an error in a change of 29%, against a bar of 9% and 24% for predicting no change"}}, "atoms_in_the_cell": {"As": 44, "S": 54}, "density_g_per_cm3": 3.17, "youngs_modulus_gpa": 12.611, "mean_coordination": 2.429, "mean_bond_length_angstrom": 2.302, "formation_energy_ev_per_atom": -0.055, "static_dielectric_constant": 8.408, "refractive_index": 2.492, "tauc_gap_ev": 2.031, "bulk_modulus_gpa": 10.878, "shear_modulus_gpa": 4.825, "electronic_dielectric_constant": 6.044, "hse06_gap_between_levels_at_gamma_ev": 1.659, "failures": [], "structure_from_the_learned_potential": {"cubic_cell_side_angstrom": 13.7, "positions_angstrom": {"As": [[5.477, 2.513, 7.058], [3.165, 5.601, 1.225], [5.832, 3.959, 12.457], [9.588, 10.591, 2.641], [8.892, 2.127, 11.994], [2.738, 10.91, 4.935], [0.468, 0.172, 12.909], [7.939, 13.329, 6.939], [8.647, 11.899, 8.896], [12.497, 11.308, 10.204], [7.621, 9.367, 13.557], [3.708, 4.092, 4.349], [10.106, 7.621, 4.03], [11.067, 4.502, 2.265], [8.098, 0.123, 13.39], [4.653, 12.405, 9.445], [1.955, 3.326, 7.474], [13.231, 9.736, 5.476], [1.482, 6.234, 9.918], [13.528, 6.633, 1.189], [7.459, 8.374, 7.357], [8.55, 0.327, 3.204], [13.062, 3.257, 1.492], [2.744, 12.665, 1.8], [0.498, 10.237, 11.677], [4.963, 0.965, 3.719], [12.966, 5.066, 4.353], [3.932, 1.621, 0.049], [3.786, 2.337, 8.992], [12.554, 7.842, 12.953], [0.631, 0.262, 6.007], [7.074, 5.884, 7.548], [12.007, 2.907, 5.55], [5.018, 8.516, 1.415], [4.444, 6.549, 10.751], [11.302, 9.371, 9.268], [9.989, 5.144, 6.608], [9.253, 1.774, 9.052], [0.887, 7.998, 4.272], [4.439, 9.517, 7.875], [12.393, 2.739, 11.204], [10.782, 0.104, 2.109], [0.455, 11.748, 8.375], [9.604, 7.27, 11.611]], "S": [[7.747, 11.975, 2.899], [4.594, 4.794, 6.232], [11.834, 8.496, 3.017], [9.033, 5.453, 8.649], [5.253, 11.586, 7.409], [0.371, 1.739, 7.702], [3.011, 0.226, 8.844], [5.476, 3.09, 3.24], [0.794, 4.068, 3.057], [9.802, 9.445, 10.951], [12.918, 9.988, 13.551], [7.229, 8.452, 1.897], [4.139, 1.163, 5.836], [5.941, 8.746, 5.857], [7.98, 5.226, 5.588], [2.763, 0.881, 3.012], [8.028, 3.969, 12.964], [5.92, 4.815, 10.35], [9.617, 1.146, 6.874], [10.468, 7.491, 0.014], [4.978, 6.53, 0.252], [11.263, 2.927, 9.297], [4.446, 13.151, 0.356], [4.013, 11.277, 3.019], [0.821, 6.192, 5.648], [9.173, 9.614, 4.629], [1.904, 7.448, 0.797], [9.838, 13.478, 10.02], [10.85, 2.6, 12.913], [7.482, 7.49, 12.251], [6.171, 8.785, 9.204], [3.356, 6.597, 8.722], [5.417, 9.856, 13.32], [11.247, 11.992, 3.322], [13.053, 0.582, 10.977], [5.45, 1.755, 12.014], [6.625, 0.656, 8.427], [2.094, 1.666, 12.373], [13.575, 4.748, 13.572], [7.675, 1.43, 1.468], [0.666, 11.136, 4.035], [0.781, 9.719, 7.382], [10.369, 3.208, 3.925], [1.682, 12.093, 12.111], [3.912, 6.095, 3.323], [2.703, 5.281, 11.571], [10.874, 7.2, 6.189], [12.679, 12.716, 6.953], [3.339, 10.593, 9.794], [10.079, 12.853, 0.183], [2.96, 8.671, 4.923], [13.026, 1.252, 4.419], [0.558, 4.469, 8.871], [10.217, 10.701, 7.771]]}}, "structure_relaxed_by_dft": {"cubic_cell_side_angstrom": 13.809, "positions_angstrom": {"As": [[5.526, 2.426, 7.376], [3.182, 5.737, 1.119], [5.76, 3.839, 12.707], [9.902, 10.397, 2.455], [8.828, 2.202, 12.346], [2.988, 10.934, 5.112], [0.469, 0.126, 13.042], [7.945, 13.61, 7.1], [8.597, 12.113, 9.033], [12.547, 11.595, 10.074], [7.792, 9.454, 13.535], [3.566, 4.19, 4.328], [9.415, 7.263, 4.231], [10.655, 4.367, 2.304], [8.194, 0.096, 13.697], [4.729, 12.699, 9.799], [2.051, 3.347, 7.762], [13.594, 9.816, 5.614], [1.578, 6.239, 10.147], [13.708, 7.027, 1.075], [7.41, 8.868, 6.819], [9.027, 13.803, 3.366], [12.997, 3.638, 1.596], [2.829, 12.683, 1.985], [0.412, 10.446, 11.556], [4.969, 1.042, 3.915], [13.134, 5.328, 4.799], [3.983, 1.513, 0.177], [3.846, 2.398, 9.322], [12.739, 8.032, 12.809], [0.818, 0.336, 6.099], [6.471, 5.969, 5.827], [12.413, 3.032, 5.756], [5.297, 8.517, 1.491], [4.609, 6.461, 10.965], [11.317, 9.683, 9.092], [9.238, 4.721, 6.68], [9.347, 1.867, 9.282], [1.12, 7.975, 4.492], [4.428, 9.951, 8.052], [12.422, 2.798, 11.5], [11.135, 13.671, 2.006], [0.496, 11.968, 8.383], [9.71, 7.559, 11.317]], "S": [[8.143, 11.776, 2.946], [4.466, 4.981, 6.265], [10.987, 6.596, 2.728], [7.41, 5.547, 7.837], [5.326, 12.001, 7.72], [0.472, 1.734, 7.861], [3.027, 0.306, 9.163], [5.325, 3.196, 3.285], [0.603, 4.592, 3.06], [10.033, 9.776, 10.934], [12.96, 10.209, 13.419], [7.563, 8.41, 1.751], [4.118, 1.217, 6.035], [6.253, 10.02, 5.526], [7.885, 4.397, 4.901], [2.823, 0.863, 3.11], [7.861, 3.885, 13.519], [6.097, 4.687, 10.635], [9.69, 1.226, 7.109], [10.618, 7.523, 13.401], [5.154, 6.517, 0.339], [11.319, 3.074, 9.583], [4.437, 13.136, 0.422], [4.246, 11.467, 3.232], [1.046, 6.223, 5.984], [10.295, 9.342, 4.454], [2.062, 7.654, 0.636], [9.779, 13.635, 10.245], [10.868, 2.571, 13.183], [7.619, 7.672, 12.124], [6.338, 8.844, 8.78], [3.457, 6.677, 8.962], [5.56, 9.894, 13.519], [11.699, 11.709, 2.938], [13.131, 0.668, 11.156], [5.509, 1.613, 12.257], [6.595, 0.815, 8.645], [2.069, 1.706, 12.692], [13.519, 5.087, 13.728], [7.991, 1.259, 1.837], [0.948, 11.168, 4.159], [0.993, 9.884, 7.496], [10.655, 3.194, 4.257], [1.662, 12.24, 12.084], [3.778, 6.184, 3.303], [2.859, 5.253, 11.775], [10.387, 6.661, 6.206], [12.889, 12.87, 6.87], [3.538, 10.695, 10.001], [10.207, 12.888, 0.098], [3.192, 8.664, 5.072], [13.551, 1.561, 4.505], [0.627, 4.471, 9.156], [10.084, 11.031, 7.687]]}}, "run_times": ["melt and quench on a learned NEP in LAMMPS, and an anneal on PET-MAD-S 1.6, 6 runs (98 to 102 atoms): 1,217 to 1,537 s each on 4 vCPUs (AMD EPYC).", "r²SCAN+rVV10 relaxation in VASP, 6 runs (98 to 102 atoms): 311 to 1,939 s each on 16 vCPUs (AMD EPYC, Intel Xeon).", "r²SCAN response to a field in VASP, 4 runs (98 to 102 atoms): 1,039 to 4,708 s each on 16 vCPUs (AMD EPYC, Intel Xeon).", "r²SCAN+rVV10 force constants in VASP, 4 runs (98 to 102 atoms): 478 to 748 s each on 16 vCPUs (AMD EPYC, Intel Xeon).", "r²SCAN+rVV10 elastic constants in VASP, 5 runs (98 to 102 atoms): 613 to 1,278 s each on 16 vCPUs (Intel Xeon).", "HSE06 levels in VASP, 4 runs (98 to 102 atoms): 133 to 203 s each on 16 vCPUs (AMD EPYC, Intel Xeon).", "r²SCAN optical spectrum in VASP, 4 runs (98 to 102 atoms): 396 to 467 s each on 16 vCPUs (Intel Xeon).", "r²SCAN+rVV10 elastic constants in VASP, with no result: 1,058 s on 16 vCPUs (AMD EPYC)."]}